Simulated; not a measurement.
{"formula": "MoRh6Ir2", "space_group": "C2/m", "property": "Bader charges", "method": {"name": "r²SCAN, with Bader's analysis of the density", "program": "our DFT code", "known_error": "In our tests on over 100 crystals, our DFT code's and VASP's mean charges of an element differed by 0.01 e in the median, and by about 0.3 e at most, in perchlorates, where our DFT code's match a calculation with all the electrons."}, "notes": ["Sites are numbered by element in the order of the structure's list, and are given only where an element's atoms differ by 0.05 e or more.", "A Bader charge is not an oxidation state: in a salt it's usually smaller, and in an alloy it also counts how the atoms share the space.", "Our own script averages the atoms' charges, and gives any maximum of the density on a bond between two like atoms of a non-metal or metalloid to those atoms.", "Electrons between the atoms, as in an electride, count as an atom's unless the density has a maximum there.", "The values leave out spin–orbit coupling."], "values": {"mean_charges_e": {"Mo": 1.11, "Rh": -0.07, "Ir": -0.34}, "charges_of_unlike_sites_e": {"Rh1": -0.04, "Rh2": -0.18, "Rh3": 0.01}, "mean_basin_volumes_Å3": {"Mo": 11.9, "Rh": 13.8, "Ir": 15.7}}, "structure": {"cell": {"a": 8.571, "b": 3.818, "c": 8.12, "beta": 108.63}, "sites": [["Mo", "2a", 0, 0, 0], ["Rh", "4i", 0.0007, 0, 0.672], ["Rh", "4i", 0.3334, 0, 0.1088], ["Rh", "4i", 0.336, 0, 0.4493], ["Ir", "4i", 0.3361, 0, 0.7776]], "relaxed_in": "r²SCAN", "starting_structure": "a calculated one from the Alexandria database"}, "ground_state": {"method": "r²SCAN", "program": "our DFT code", "energy_above_hull_meV_per_atom": 31, "magnetic_order": "none"}, "run_times": {"this_property": ["Our DFT code, r²SCAN single point with Bader charges (9 atoms, 675 k-points): 18 s on 16 vCPUs (AMD EPYC)."]}}